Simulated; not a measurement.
{"material": "amorphous Ta₀.₈Si₀.₂O₂.₄ on Si", "family": "amorphous insulators on silicon, germanium and other cubic channels", "design": {"channel": "Si", "host": "Ta", "guest": "Si", "share": 0.2, "nitrogen": 0}, "what": "one periodic stack of amorphous Ta₀.₈Si₀.₂O₂.₄ and Si(001), with two interfaces", "formula": "Ta28O100Si95", "method": "A stack is periodic, with two abrupt interfaces on Si(001), and has no native oxide, interlayer, hydrogen or fixed charge. The insulator has just enough extra anions to take the electrons of the faces' cut bonds. The insulator was melted and quenched between the faces by the learned potential PET-MAD, with every mass set to 25 u, under restraints that keep the channel whole, its back bonds free of anions, the anions apart and the film unpolarised. Then r²SCAN relaxed it for up to about eight steps at one k-point, with the channel's inner planes held, and lined up the two sides by the potentials at their atoms. The insulator's edges are medians over 6 cells of the glass alone, which PET-MAD quenched and r²SCAN relaxed. They are from PBE0 with 1/ε∞ of exact exchange, in one snapshot of PET-MAD's zero-point and 300 K vibrations. The channel's edges are HSE06's at r²SCAN's lattice, with the valence edge raised as spin–orbit coupling raises r²SCAN's. The code is our DFT code, but for the channel's lattice and spin–orbit shift and the glass's ε∞, which are VASP's.", "check_against_measurements": {"summary": "This method failed its check, against internal photoemission from one group on 12 channels and photoemission from seven groups on silicon. Between channels, a change in the insulator's conduction edge over the channel's valence edge was 0.68 eV off (root mean square), where 0.5 was allowed and predicting no change gives 0.70. A change of insulator was 0.69 eV off for electrons, against 0.64, and 0.87 for holes, against 0.92. Without silica, both were about twice as far off as predicting no change. Against internal photoemission, the conduction edges of insulators other than silica lay 0.5 eV too low on silicon, on average, and 0.5 eV too high on germanium. Barriers for holes were 0.7 eV too high on average, and Al₂O₃'s and HfO₂'s on silicon 0.9 to 2.3 eV too high. Nine of the alloy channels weren't compared, SiGe among them. The channel's gap, which the barrier for electrons subtracts, is unchecked, as are the density, the permittivity and the bonds.", "properties": {}}, "caveats": ["The potential feels no long-range field, and it sets where the ions near the interface end up, and so the interface's dipole. Melting eight pairs again in r²SCAN moved their mean barriers by up to 0.7 eV, and the standard errors leave that out.", "A stack has a gap if r²SCAN gives it over 0.3 eV at its one k-point. The others are averaged in, and the mean is unsound if they are the majority.", "By our own rule, a cell is partly crystallised if its cations' strongest Bragg peak is over half a perfect crystal's. Glassy ones have 0.15 to 0.4 of it, and some lie between.", "The hybrid's gaps of these glasses can miss those of real films by about 2 eV either way. Silica's is 9.9 eV against a measured 8.9 (Afanas'ev and Stesmans, 2000)."], "against_photoemission": "This very pair wasn't compared. In the check's Ta₂O₅ on Si, the barrier for holes is 0.53 eV above one group's measured value. This design may miss by another amount.", "this_stack": {"electron_barrier_ev": 0.288, "hole_barrier_ev": 4.649, "r2scan_gap_at_one_k_point_ev": 0.384}, "mean_of_all_stacks": {"electron_barrier_ev": 0.762, "hole_barrier_ev": 4.175, "percent_with_a_gap": 100.0}, "partly_crystallised": false, "strongest_bragg_peak_of_the_cations": 0.22, "mean_atom_of_the_channel_faces": {"bonds_to_insulator_anions": 2.062, "bonds_to_insulator_cations": 0.0, "bonds_along_the_face": 0.0, "share_with_under_four_bonds": 0.0}, "largest_force_left_ev_angstrom": 0.335, "quench_ps": 13.8, "structure_from_learned_potential": {"lattice_angstrom": [[10.88, 0.0, 0.0], [0.0, 10.88, 0.0], [0.0, 0.0, 35.312]], "sites_fractional": [["Si", 0.9854, 0.9679, 0.3866], ["Si", 0.2764, 0.2621, 0.3844], ["Si", 0.0044, 0.5318, 0.3894], ["Si", 0.2159, 0.7355, 0.387], ["Si", 0.5127, 0.0313, 0.385], ["Si", 0.7168, 0.2384, 0.3842], ["Si", 0.4828, 0.4651, 0.3825], ["Si", 0.7785, 0.7608, 0.3872], ["Si", 0.1184, 0.3766, 0.353], ["Si", 0.3768, 0.1275, 0.3426], ["Si", 0.1188, 0.8691, 0.3439], ["Si", 0.3712, 0.6252, 0.3516], ["Si", 0.6182, 0.3679, 0.341], ["Si", 0.874, 0.1239, 0.352], ["Si", 0.6248, 0.8736, 0.3522], ["Si", 0.877, 0.6281, 0.3443], ["Si", 0.9987, 0.2497, 0.3116], ["Si", 0.2478, 0.9977, 0.3078], ["Si", 0.9982, 0.7481, 0.3054], ["Si", 0.2466, 0.4992, 0.3111], ["Si", 0.497, 0.2469, 0.3039], ["Si", 0.7494, 0.999, 0.3109], ["Si", 0.4988, 0.7498, 0.3116], ["Si", 0.7496, 0.5, 0.3078], ["Si", 0.125, 0.125, 0.2696], ["Si", 0.375, 0.375, 0.2696], ["Si", 0.125, 0.625, 0.2696], ["Si", 0.375, 0.875, 0.2696], ["Si", 0.625, 0.125, 0.2696], ["Si", 0.875, 0.375, 0.2696], ["Si", 0.625, 0.625, 0.2696], ["Si", 0.875, 0.875, 0.2696], ["Si", 0.0, 0.0, 0.2311], ["Si", 0.25, 0.25, 0.2311], ["Si", 0.0, 0.5, 0.2311], ["Si", 0.25, 0.75, 0.2311], ["Si", 0.5, 0.0, 0.2311], ["Si", 0.75, 0.25, 0.2311], ["Si", 0.5, 0.5, 0.2311], ["Si", 0.75, 0.75, 0.2311], ["Si", 0.125, 0.375, 0.1926], ["Si", 0.375, 0.125, 0.1926], ["Si", 0.125, 0.875, 0.1926], ["Si", 0.375, 0.625, 0.1926], ["Si", 0.625, 0.375, 0.1926], ["Si", 0.875, 0.125, 0.1926], ["Si", 0.625, 0.875, 0.1926], ["Si", 0.875, 0.625, 0.1926], ["Si", 0.0, 0.25, 0.154], ["Si", 0.25, 0.0, 0.154], ["Si", 0.0, 0.75, 0.154], ["Si", 0.25, 0.5, 0.154], ["Si", 0.5, 0.25, 0.154], ["Si", 0.75, 0.0, 0.154], ["Si", 0.5, 0.75, 0.154], ["Si", 0.75, 0.5, 0.154], ["Si", 0.125, 0.125, 0.1155], ["Si", 0.375, 0.375, 0.1155], ["Si", 0.125, 0.625, 0.1155], ["Si", 0.375, 0.875, 0.1155], ["Si", 0.625, 0.125, 0.1155], ["Si", 0.875, 0.375, 0.1155], ["Si", 0.625, 0.625, 0.1155], ["Si", 0.875, 0.875, 0.1155], ["Si", 0.9965, 0.0055, 0.0748], ["Si", 0.2368, 0.2587, 0.0779], ["Si", 0.999, 0.502, 0.075], ["Si", 0.2456, 0.7464, 0.0764], ["Si", 0.5032, 0.9989, 0.0789], ["Si", 0.7517, 0.2482, 0.0746], ["Si", 0.5017, 0.5014, 0.0771], ["Si", 0.7472, 0.749, 0.076], ["Si", 0.1131, 0.3723, 0.0347], ["Si", 0.365, 0.1218, 0.0468], ["Si", 0.1157, 0.8691, 0.0381], ["Si", 0.368, 0.6145, 0.0385], ["Si", 0.6236, 0.3768, 0.0376], ["Si", 0.8779, 0.1313, 0.0315], ["Si", 0.6224, 0.8766, 0.038], ["Si", 0.866, 0.6219, 0.0357], ["Si", 0.9652, 0.2676, 0.9799], ["Si", 0.2691, 0.9786, 0.007], ["Si", 0.9687, 0.7686, 0.9983], ["Si", 0.2709, 0.466, 0.9963], ["Si", 0.4692, 0.2587, 0.009], ["Si", 0.7622, 0.9783, 0.9963], ["Si", 0.4685, 0.7684, 0.0044], ["Si", 0.7615, 0.4789, 0.9948], ["O", 0.1808, 0.896, 0.7926], ["Ta", 0.756, 0.5663, 0.6918], ["O", 0.1705, 0.3202, 0.7894], ["O", 0.5773, 0.4944, 0.4166], ["O", 0.0789, 0.3989, 0.6535], ["O", 0.4212, 0.999, 0.4207], ["Si", 0.5884, 0.5793, 0.604], ["Ta", 0.0277, 0.4027, 0.7852], ["O", 0.8829, 0.7056, 0.8884], ["O", 0.8671, 0.8741, 0.9876], ["O", 0.0035, 0.0027, 0.8288], ["O", 0.0651, 0.5767, 0.7702], ["O", 0.0107, 0.7706, 0.7193], ["O", 0.3771, 0.3673, 0.3971], ["Ta", 0.6893, 0.5633, 0.7814], ["O", 0.6461, 0.6699, 0.8852], ["Ta", 0.4464, 0.1046, 0.6663], ["O", 0.8425, 0.6189, 0.7444], ["O", 0.6992, 0.0079, 0.9554], ["O", 0.1023, 0.2735, 0.959], ["O", 0.7516, 0.3341, 0.4177], ["Ta", 0.3557, 0.9041, 0.7986], ["Ta", 0.6316, 0.4788, 0.52], ["O", 0.627, 0.3251, 0.5908], ["O", 0.2277, 0.0582, 0.9705], ["O", 0.5416, 0.5375, 0.8107], ["O", 0.3874, 0.6068, 0.7411], ["O", 0.4491, 0.8146, 0.6779], ["O", 0.6737, 0.5156, 0.6374], ["O", 0.489, 0.3898, 0.5318], ["O", 0.9849, 0.3935, 0.731], ["O", 0.3437, 0.9118, 0.855], ["O", 0.4784, 0.9318, 0.9259], ["O", 0.5354, 0.9455, 0.809], ["Ta", 0.6618, 0.0089, 0.836], ["O", 0.264, 0.3303, 0.901], ["Si", 0.7653, 0.7187, 0.8611], ["O", 0.3618, 0.725, 0.8051], ["O", 0.8264, 0.4138, 0.673], ["O", 0.9226, 0.2566, 0.7876], ["Ta", 0.7364, 0.4981, 0.4405], ["O", 0.1453, 0.1897, 0.6495], ["Ta", 0.4401, 0.3303, 0.5841], ["O", 0.583, 0.0721, 0.8759], ["O", 0.3982, 0.1777, 0.5561], ["O", 0.0774, 0.0005, 0.4222], ["O", 0.2468, 0.3498, 0.5886], ["O", 0.2459, 0.1712, 0.4204], ["Ta", 0.1567, 0.0259, 0.6252], ["O", 0.8796, 0.8677, 0.3995], ["O", 0.4036, 0.1892, 0.7125], ["O", 0.9125, 0.3302, 0.6007], ["O", 0.2511, 0.8278, 0.4223], ["O", 0.774, 0.6379, 0.8226], ["Ta", 0.488, 0.7349, 0.7266], ["O", 0.7414, 0.2111, 0.7374], ["O", 0.3629, 0.3441, 0.9868], ["Ta", 0.9996, 0.0952, 0.8732], ["Ta", 0.0435, 0.2871, 0.6946], ["Ta", 0.5643, 0.0977, 0.9323], ["O", 0.8705, 0.6821, 0.6673], ["O", 0.3915, 0.6767, 0.8995], ["Si", 0.7762, 0.2528, 0.7814], ["O", 0.6641, 0.2449, 0.9202], ["O", 0.6176, 0.1321, 0.3981], ["Ta", 0.5908, 0.8486, 0.6483], ["Ta", 0.2767, 0.4954, 0.8999], ["O", 0.4113, 0.8731, 0.7479], ["Ta", 0.0959, 0.2996, 0.6088], ["Ta", 0.7597, 0.342, 0.6268], ["O", 0.6689, 0.5671, 0.5646], ["O", 0.2963, 0.0196, 0.6577], ["O", 0.4612, 0.5019, 0.6004], ["Si", 0.0587, 0.8648, 0.8163], ["O", 0.1679, 0.2192, 0.7241], ["O", 0.5766, 0.7256, 0.6111], ["O", 0.7304, 0.3907, 0.7902], ["Ta", 0.7597, 0.1016, 0.6979], ["Ta", 0.9148, 0.8443, 0.6793], ["Ta", 0.3543, 0.8445, 0.9026], ["O", 0.1949, 0.8338, 0.9214], ["Ta", 0.3795, 0.5502, 0.7979], ["O", 0.2617, 0.0167, 0.4899], ["O", 0.8302, 0.1444, 0.876], ["O", 0.1617, 0.087, 0.8961], ["O", 0.8763, 0.3916, 0.981], ["O", 0.8597, 0.3839, 0.8957], ["O", 0.744, 0.6703, 0.4221], ["O", 0.3842, 0.3823, 0.773], ["O", 0.6139, 0.5866, 0.4819], ["O", 0.298, 0.5122, 0.8436], ["O", 0.5422, 0.1637, 0.9821], ["O", 0.7206, 0.1956, 0.6509], ["Si", 0.8063, 0.2499, 0.91], ["O", 0.75, 0.8644, 0.8498], ["O", 0.6125, 0.7146, 0.7638], ["O", 0.2428, 0.9581, 0.5831], ["O", 0.7175, 0.1398, 0.8052], ["O", 0.9135, 0.504, 0.4252], ["O", 0.6524, 0.5007, 0.7289], ["O", 0.3648, 0.8709, 0.9923], ["O", 0.4404, 0.236, 0.6321], ["O", 0.5949, 0.0376, 0.6934], ["O", 0.4018, 0.1603, 0.9245], ["O", 0.0124, 0.7209, 0.9565], ["O", 0.9635, 0.9516, 0.9066], ["O", 0.0866, 0.7914, 0.8551], ["O", 0.5154, 0.7049, 0.9647], ["Ta", 0.2511, 0.0014, 0.4369], ["O", 0.687, 0.5263, 0.9562], ["Ta", 0.3368, 0.0239, 0.541], ["O", 0.9617, 0.7896, 0.7903], ["O", 0.4616, 0.929, 0.5367], ["O", 0.7573, 0.4084, 0.4902], ["O", 0.7645, 0.897, 0.6515], ["O", 0.4632, 0.4666, 0.9122], ["Ta", 0.5606, 0.5963, 0.9257], ["Si", 0.9925, 0.4081, 0.8747], ["Si", 0.9756, 0.6875, 0.7566], ["O", 0.0399, 0.2657, 0.8674], ["O", 0.9697, 0.4618, 0.8324], ["O", 0.0943, 0.4996, 0.8936], ["O", 0.3365, 0.0941, 0.7859], ["O", 0.1149, 0.6308, 0.4004], ["O", 0.2518, 0.5269, 0.9542], ["O", 0.6378, 0.705, 0.6887], ["Ta", 0.2332, 0.1849, 0.933], ["O", 0.0377, 0.9194, 0.6466], ["O", 0.8444, 0.959, 0.7156], ["O", 0.8977, 0.1963, 0.9427], ["Ta", 0.3089, 0.2338, 0.7577], ["Ta", 0.0239, 0.795, 0.9072], ["O", 0.5202, 0.9895, 0.6275], ["O", 0.9266, 0.1669, 0.6849], ["O", 0.0809, 0.1351, 0.5876]]}, "structure_after_r2scan": {"lattice_angstrom": [[10.88, 0.0, 0.0], [0.0, 10.88, 0.0], [0.0, 0.0, 35.312]], "sites_fractional": [["Si", 0.9904, 0.9671, 0.3865], ["Si", 0.2842, 0.2629, 0.3848], ["Si", 0.0204, 0.532, 0.385], ["Si", 0.2229, 0.7369, 0.386], ["Si", 0.5169, 0.0306, 0.3844], ["Si", 0.721, 0.2314, 0.3825], ["Si", 0.4879, 0.465, 0.3837], ["Si", 0.786, 0.7635, 0.3854], ["Si", 0.1276, 0.3742, 0.3518], ["Si", 0.3812, 0.1281, 0.3428], ["Si", 0.1232, 0.8698, 0.3438], ["Si", 0.3776, 0.625, 0.3522], ["Si", 0.6214, 0.3677, 0.3416], ["Si", 0.8791, 0.1214, 0.3515], ["Si", 0.6278, 0.8731, 0.3521], ["Si", 0.8831, 0.6292, 0.3432], ["Si", 0.001, 0.2501, 0.3111], ["Si", 0.25, 0.9999, 0.3077], ["Si", 0.0016, 0.7513, 0.3046], ["Si", 0.2512, 0.5006, 0.3107], ["Si", 0.499, 0.2489, 0.3038], ["Si", 0.7511, 0.9991, 0.3106], ["Si", 0.5011, 0.75, 0.3112], ["Si", 0.7513, 0.5008, 0.3077], ["Si", 0.125, 0.125, 0.2696], ["Si", 0.375, 0.375, 0.2696], ["Si", 0.125, 0.625, 0.2696], ["Si", 0.375, 0.875, 0.2696], ["Si", 0.625, 0.125, 0.2696], ["Si", 0.875, 0.375, 0.2696], ["Si", 0.625, 0.625, 0.2696], ["Si", 0.875, 0.875, 0.2696], ["Si", 0.0, 0.0, 0.2311], ["Si", 0.25, 0.25, 0.2311], ["Si", 0.0, 0.5, 0.2311], ["Si", 0.25, 0.75, 0.2311], ["Si", 0.5, 0.0, 0.2311], ["Si", 0.75, 0.25, 0.2311], ["Si", 0.5, 0.5, 0.2311], ["Si", 0.75, 0.75, 0.2311], ["Si", 0.125, 0.375, 0.1926], ["Si", 0.375, 0.125, 0.1926], ["Si", 0.125, 0.875, 0.1926], ["Si", 0.375, 0.625, 0.1926], ["Si", 0.625, 0.375, 0.1926], ["Si", 0.875, 0.125, 0.1926], ["Si", 0.625, 0.875, 0.1926], ["Si", 0.875, 0.625, 0.1926], ["Si", 0.0, 0.25, 0.154], ["Si", 0.25, 0.0, 0.154], ["Si", 0.0, 0.75, 0.154], ["Si", 0.25, 0.5, 0.154], ["Si", 0.5, 0.25, 0.154], ["Si", 0.75, 0.0, 0.154], ["Si", 0.5, 0.75, 0.154], ["Si", 0.75, 0.5, 0.154], ["Si", 0.125, 0.125, 0.1155], ["Si", 0.375, 0.375, 0.1155], ["Si", 0.125, 0.625, 0.1155], ["Si", 0.375, 0.875, 0.1155], ["Si", 0.625, 0.125, 0.1155], ["Si", 0.875, 0.375, 0.1155], ["Si", 0.625, 0.625, 0.1155], ["Si", 0.875, 0.875, 0.1155], ["Si", 0.9973, 0.0054, 0.0751], ["Si", 0.2378, 0.2581, 0.0778], ["Si", 0.0015, 0.5006, 0.0754], ["Si", 0.2475, 0.7456, 0.0766], ["Si", 0.5051, 0.9975, 0.0795], ["Si", 0.7543, 0.247, 0.0746], ["Si", 0.5032, 0.5014, 0.0775], ["Si", 0.7496, 0.7477, 0.0762], ["Si", 0.1157, 0.374, 0.0336], ["Si", 0.3695, 0.1231, 0.0479], ["Si", 0.1206, 0.8721, 0.0385], ["Si", 0.3726, 0.6157, 0.0383], ["Si", 0.6283, 0.3797, 0.0383], ["Si", 0.8819, 0.1312, 0.0309], ["Si", 0.6265, 0.8775, 0.0386], ["Si", 0.8724, 0.6221, 0.036], ["Si", 0.9829, 0.2729, 0.9836], ["Si", 0.2761, 0.9807, 0.0082], ["Si", 0.9759, 0.7703, 0.9995], ["Si", 0.2781, 0.4668, 0.9971], ["Si", 0.4757, 0.2599, 0.0108], ["Si", 0.769, 0.9773, 0.9983], ["Si", 0.4744, 0.7707, 0.0056], ["Si", 0.7697, 0.4784, 0.996], ["O", 0.2016, 0.9083, 0.7943], ["Ta", 0.7662, 0.5735, 0.6887], ["O", 0.1893, 0.3406, 0.7871], ["O", 0.584, 0.4959, 0.4184], ["O", 0.0939, 0.4129, 0.6479], ["O", 0.4247, 0.9992, 0.4202], ["Si", 0.5872, 0.581, 0.6036], ["Ta", 0.0453, 0.4208, 0.7833], ["O", 0.8981, 0.7163, 0.888], ["O", 0.871, 0.8713, 0.9882], ["O", 0.0223, 0.0122, 0.8318], ["O", 0.0815, 0.5974, 0.7701], ["O", 0.0226, 0.7877, 0.718], ["O", 0.3837, 0.3672, 0.3996], ["Ta", 0.7102, 0.5808, 0.781], ["O", 0.6616, 0.6838, 0.8865], ["Ta", 0.4582, 0.1066, 0.6656], ["O", 0.8576, 0.637, 0.7448], ["O", 0.7106, 0.0116, 0.9567], ["O", 0.118, 0.2858, 0.9589], ["O", 0.7611, 0.3246, 0.4169], ["Ta", 0.3755, 0.931, 0.7999], ["Ta", 0.6015, 0.5131, 0.5163], ["O", 0.6359, 0.3266, 0.5913], ["O", 0.2385, 0.0657, 0.9718], ["O", 0.5615, 0.5518, 0.8093], ["O", 0.4029, 0.6247, 0.7403], ["O", 0.4714, 0.8506, 0.6808], ["O", 0.6855, 0.5241, 0.6354], ["O", 0.4841, 0.3924, 0.5332], ["O", 0.0052, 0.4213, 0.7284], ["O", 0.3635, 0.9246, 0.855], ["O", 0.4921, 0.9409, 0.9268], ["O", 0.5551, 0.9723, 0.8096], ["Ta", 0.6826, 0.0318, 0.8379], ["O", 0.2804, 0.3362, 0.9001], ["Si", 0.7783, 0.7353, 0.8623], ["O", 0.3874, 0.74, 0.8058], ["O", 0.8403, 0.4219, 0.67], ["O", 0.944, 0.2719, 0.783], ["Ta", 0.7565, 0.4946, 0.4324], ["O", 0.139, 0.1959, 0.6461], ["Ta", 0.4482, 0.3292, 0.5826], ["O", 0.5973, 0.089, 0.8771], ["O", 0.4112, 0.1706, 0.5586], ["O", 0.0815, 0.0016, 0.4224], ["O", 0.2615, 0.3532, 0.5865], ["O", 0.2506, 0.1719, 0.4207], ["Ta", 0.1662, 0.031, 0.6215], ["O", 0.8847, 0.8679, 0.4007], ["O", 0.422, 0.1866, 0.7133], ["O", 0.9252, 0.3408, 0.5957], ["O", 0.2553, 0.8292, 0.4217], ["O", 0.787, 0.658, 0.8228], ["Ta", 0.5049, 0.7523, 0.7272], ["O", 0.7497, 0.2282, 0.7379], ["O", 0.3678, 0.3418, 0.9873], ["Ta", 0.0153, 0.1029, 0.8769], ["Ta", 0.0621, 0.3148, 0.6918], ["Ta", 0.5808, 0.1074, 0.9344], ["O", 0.887, 0.6849, 0.6679], ["O", 0.4067, 0.6882, 0.8996], ["Si", 0.7963, 0.2704, 0.7806], ["O", 0.6852, 0.2528, 0.9242], ["O", 0.6209, 0.1305, 0.3991], ["Ta", 0.6015, 0.8541, 0.645], ["Ta", 0.2926, 0.4998, 0.9006], ["O", 0.4295, 0.8896, 0.7498], ["Ta", 0.1065, 0.3061, 0.6041], ["Ta", 0.7748, 0.3518, 0.6226], ["O", 0.6592, 0.5761, 0.5634], ["O", 0.3021, 0.0311, 0.6549], ["O", 0.4646, 0.4978, 0.6038], ["Si", 0.0782, 0.8767, 0.8178], ["O", 0.2005, 0.2655, 0.7183], ["O", 0.5638, 0.7257, 0.6118], ["O", 0.7577, 0.4113, 0.7896], ["Ta", 0.7794, 0.1244, 0.6972], ["Ta", 0.9269, 0.852, 0.6764], ["Ta", 0.3697, 0.8544, 0.903], ["O", 0.2107, 0.8438, 0.9221], ["Ta", 0.3975, 0.5705, 0.7983], ["O", 0.2714, 0.0142, 0.4904], ["O", 0.8428, 0.1506, 0.8772], ["O", 0.1769, 0.0968, 0.8984], ["O", 0.8787, 0.3872, 0.9808], ["O", 0.8764, 0.391, 0.8957], ["O", 0.7525, 0.6689, 0.4203], ["O", 0.4094, 0.3938, 0.7713], ["O", 0.527, 0.6295, 0.4933], ["O", 0.3201, 0.5231, 0.8431], ["O", 0.5525, 0.1651, 0.9843], ["O", 0.7574, 0.2027, 0.6476], ["Si", 0.826, 0.2572, 0.9118], ["O", 0.7611, 0.8814, 0.8518], ["O", 0.6329, 0.7335, 0.7621], ["O", 0.2519, 0.9536, 0.5817], ["O", 0.7375, 0.1652, 0.8071], ["O", 0.9306, 0.4964, 0.4208], ["O", 0.6715, 0.5139, 0.7285], ["O", 0.3713, 0.8736, 0.9926], ["O", 0.4534, 0.2404, 0.6342], ["O", 0.618, 0.0598, 0.6901], ["O", 0.4177, 0.1698, 0.9261], ["O", 0.0264, 0.7267, 0.9574], ["O", 0.979, 0.9551, 0.9085], ["O", 0.1053, 0.7984, 0.8556], ["O", 0.5241, 0.7094, 0.9655], ["Ta", 0.2557, 0.0017, 0.4368], ["O", 0.6982, 0.5315, 0.9573], ["Ta", 0.3504, 0.0181, 0.5399], ["O", 0.9804, 0.8088, 0.7898], ["O", 0.475, 0.9229, 0.5367], ["O", 0.7417, 0.4759, 0.4852], ["O", 0.7757, 0.8862, 0.6473], ["O", 0.477, 0.4762, 0.9128], ["Ta", 0.5759, 0.605, 0.9266], ["Si", 0.0083, 0.4145, 0.8741], ["Si", 0.9903, 0.7065, 0.756], ["O", 0.0547, 0.2723, 0.8671], ["O", 0.9865, 0.4693, 0.8315], ["O", 0.1099, 0.5074, 0.8926], ["O", 0.3489, 0.1112, 0.7866], ["O", 0.1233, 0.6319, 0.4003], ["O", 0.2644, 0.5276, 0.9541], ["O", 0.6447, 0.7101, 0.6861], ["Ta", 0.2496, 0.1946, 0.936], ["O", 0.0457, 0.925, 0.6431], ["O", 0.8548, 0.9722, 0.7101], ["O", 0.9248, 0.1999, 0.9416], ["Ta", 0.3308, 0.2524, 0.7563], ["Ta", 0.0405, 0.7994, 0.9083], ["O", 0.534, 0.9972, 0.6251], ["O", 0.9485, 0.1877, 0.6914], ["O", 0.1025, 0.1424, 0.5824]]}, "definitions": "The barrier for holes is the channel's valence edge less the insulator's, and that for electrons is the insulator's conduction edge less the channel's. By our own rule, the glass's valence edge passes over one filled level for every 20 anions, which in oxides usually puts it 0.2 to 0.7 eV under the highest, and with nitrogen can put it further. Its conduction edge passes over up to as many empty levels that are spread over fewer than ten atoms.", "run_times": ["r²SCAN and HSE06 on the channel's crystal in our DFT code (8 atoms): 26 s on 16 vCPUs (Intel Xeon).", "melt, quench and vibrations of the glass with PET-MAD, 6 runs (102 atoms): 1,055 to 2,287 s each on 4 vCPUs (AMD EPYC, Intel Xeon).", "r²SCAN relaxation of the glass in our DFT code, 6 runs (102 atoms): 179 to 364 s each on 16 vCPUs (AMD EPYC, Intel Xeon).", "levels of the glass in our DFT code, once with HSE06 and twice with dielectric-dependent PBE0, 6 runs (102 atoms): 189 to 661 s each on 16 vCPUs (AMD EPYC, Intel Xeon).", "melt and quench of the insulator on the channel with PET-MAD, 10 runs (223 atoms): 658 to 1,407 s each on 16 vCPUs (AMD EPYC, Intel Xeon).", "r²SCAN relaxation of the stack in our DFT code, 10 runs (223 atoms): 102 to 227 s each on 16 vCPUs (AMD EPYC)."]}